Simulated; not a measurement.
{"formula": "Tl2S", "space_group": "R3", "property": "relaxed structure and ground state", "method": {"name": "r²SCAN", "program": "ABINIT 10.8.3", "in_general": "The crystal is relaxed with density functional theory in ABINIT, a plane-wave PAW code, using r²SCAN, a meta-GGA functional, with spin. DFT starts from a learned potential's guess (PET-MAD or PET-OMat) where that lies near the starting structure, and from the starting structure too where the guess goes far. A few collinear magnetic orders are tried wherever a moment survives, and the relaxation keeps the starting symmetry unless such an order lowers it. All this is at 0 K, for perfectly ordered crystals, without zero-point energy, spin–orbit coupling, a Hubbard U or long-range dispersion forces. ABINIT's PAW files are the JTH set, which was made with PBE.", "caveats": ["Spin–orbit coupling, which is left out, may narrow this gap. In our tests on 202 insulators with thallium, pooled over methods from PBE and r²SCAN to hybrids and G₀W₀, it took 0.15 eV off the gap in the median, and up to 1.0."]}, "caution": "Some of these results are doubtful; see the notes after them.", "values": {"volume_Å3_per_atom": 30.71, "density_g_per_cm3": 7.95, "formation_energy_eV_per_atom": -0.446, "band_gap_eV": 1.07, "least_direct_gap_eV": 1.32, "magnetic_order": "none"}, "structure": {"cell": {"a": 12.358, "c": 18.806}, "sites": [["Tl", "9b", 0.0838, 0.8729, 0], ["Tl", "9b", 0.0994, 0.5674, 0.9879], ["Tl", "9b", 0.1004, 0.5699, 0.3208], ["Tl", "9b", 0.199, 0.4325, 0.8436], ["Tl", "9b", 0.2122, 0.0851, 0.8319], ["Tl", "9b", 0.2112, 0.0855, 0.4979], ["S", "3a", 0, 0, 0.101], ["S", "3a", 0, 0, 0.3972], ["S", "3a", 0, 0, 0.7319], ["S", "9b", 0.0016, 0.6641, 0.1045], ["S", "9b", 0.003, 0.3371, 0.7271]], "relaxed_in": "r²SCAN", "starting_structure": "a measured one from the Crystallography Open Database", "before_relaxation": {"space_group": "R3", "cell": {"a": 12.15, "c": 18.19}, "sites": [["Tl", "9b", 0.0773, 0.8743, 0], ["Tl", "9b", 0.0935, 0.562, 0.9812], ["Tl", "9b", 0.0948, 0.5679, 0.3122], ["Tl", "9b", 0.1986, 0.426, 0.8494], ["Tl", "9b", 0.2045, 0.0791, 0.8298], ["Tl", "9b", 0.2066, 0.0821, 0.496], ["S", "3a", 0, 0, 0.1146], ["S", "3a", 0, 0, 0.3859], ["S", "3a", 0, 0, 0.7187], ["S", "9b", 0.0025, 0.663, 0.105], ["S", "9b", 0.0099, 0.3425, 0.7248]]}}, "measured": ["Measured at an unlisted temperature: a = 12.150 Å and c = 18.190 Å (Giester et al., Journal of Solid State Chemistry, 2002; COD 9012277). The relaxed volume is 7.0% larger. In the measured cell, the relaxed fractional coordinates put every atom within 0.29 Å of its measured place. One Tl atom's 2 nearest Tl in the measured crystal lie at a mean of 3.49 Å, and in the relaxed one the same atoms lie at a mean of 3.70 Å. Either the calculation or the measurement may be at fault, since published coordinates are often much less sure than the cell."], "notes_on_the_results": {"notes": ["Relaxed Tl₂S: space group R3, 27 atoms in the primitive cell, 30.71 Å³ per atom, 7.95 g/cm³", "Neighbours: Tl1 and Tl5 have 3 S at 2.86 to 3.00 Å and 1 Tl at 3.65 to 3.66 Å [TlS₃, with angles of 88, 89, 91 and 92°]. Tl2 and Tl4 have 3 S at 2.89 to 3.03 Å and 5 Tl at 3.66 to 3.89 Å. Tl3 has 3 S (1 at 2.89, 1 at 2.90 and 1 at 3.06 Å) and 2 Tl at 3.65 and 3.66 Å [TlS₃, with angles of 89, 90 and 91°]. Tl6 has 3 S (1 at 2.87, 1 at 2.96 and 1 at 2.97 Å) [TlS₃ trigonal pyramid]. S1, S2, S3, S4 and S5 have 6 Tl at 2.86 to 3.06 Å [STl₆ octahedron, angles 74 to 106°].", "The strongest bonds, judged by their lengths, form layers, and the shortest contact between those is Tl–Tl at 3.70 Å.", "DFT ends in this structure from a learned potential's guess. From the starting structure it ends in a similar one, which isn't clearly lower.", "Formation energy: −0.446 eV per atom, from hcp Tl (space group P6_3/mmc) and orthorhombic S₈ (space group Fddd).", "Magnetism: no moments survive from a start with parallel spins.", "Band gap (r²SCAN): 1.07 eV, indirect, from Γ to the zone-boundary point k = (0, 0.5, 1). The least direct gap is 1.32 eV, at a point near k = (0.07, 0.21, 0.41). Spin–orbit coupling, which is left out, may narrow this gap. In our tests on 202 insulators with thallium, pooled over methods from PBE and r²SCAN to hybrids and G₀W₀, it took 0.15 eV off the gap in the median, and up to 1.0. Here k is in the reciprocal axes of the conventional cell."]}, "run_times": {"this_calculation": ["The learned potential PET-MAD, first guess at the structure, which DFT may not use (27 atoms): 13 s on 4 vCPUs (AMD EPYC).", "ABINIT, r²SCAN single point, 2 runs (27 atoms, 9 k-points, spin-polarised, light settings): 11 to 12 min each on 16 vCPUs.", "The learned potential PET-OMat, finite-difference Hessian to precondition DFT's relaxation, 5 runs (27 atoms): 9 to 19 s each on 4 vCPUs, summing to 67 s.", "ABINIT, r²SCAN relaxation, 5 runs (27 atoms): from 24 min (4 k-points, 6 steps) to 69 min (9 k-points, 10 steps) on 16 vCPUs (Intel Xeon), summing to 3.4 h.", "ABINIT, r²SCAN single point with band energies (27 atoms, 3×3×3 k-mesh, bands at 146 k-points): 71 min on 16 vCPUs (Intel Xeon).", "Together these used 80 vCPU-hours."]}}